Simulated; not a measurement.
{"formula": "CsTlFe2Cl8", "space_group": "C2/m", "property": "relaxed structure and formation energy", "method": {"name": "r²SCAN+U+rVV10 (U = 2.5 eV on Fe)", "program": "our DFT code", "known_error": "On oxides and halides with a U in our tests, it missed measured formation enthalpies by 0.03 eV per atom and volumes by 2% on average. Its competing phases and elements may have used any of our builds. Put on one zero, their energies agreed within 0.13 meV per atom in nine of ten, but about one magnetic run in fifty ended in another state."}, "notes": ["The values with spin–orbit coupling rest on a further run, with no atom moved and the spins started along c. All the others leave it out. In our tests on six compounds, our DFT code and VASP differed by 0.01 eV per atom on average in the coupling's effect on the formation energy.", "The hull is built from a list of measured and predicted phases of these elements, in the same method. Most of those were relaxed by a learned potential and then loosely by DFT, which in a few left the potential's cell as it was.", "The energies of the metals with a U, and of O₂, F₂ and Cl₂, each have a shift that is fitted to measured formation enthalpies.", "A label such as Cl1 counts that element's sites, in the structure's order.", "The formation energy is relative to bcc Cs, hcp Tl, Fe's fitted energy and Cl₂'s fitted energy.", "Our list of phases has no other structure of this formula, so none was compared.", "Its gap is called direct or indirect in the zone of the magnetic cell, which is twice as large as the crystal's primitive cell and folds its bands.", "In our tests on five chlorides and bromides, the gap in r²SCAN with a U was up to 1.5 eV too narrow.", "r²SCAN+U+rVV10 can choose the wrong magnetic order, or give one to a crystal that really has none."], "caution": "Some of these results are doubtful; see the notes after them.", "structure": {"cell": {"a": 9.933, "b": 7.133, "c": 10.779, "beta": 93.33}, "sites": [["Cs", "2a", 0, 0, 0], ["Tl", "2c", 0, 0, 0.5], ["Fe", "4i", 0.4481, 0, 0.7368], ["Cl", "4i", 0.3258, 0, 0.5595], ["Cl", "4i", 0.3415, 0, 0.9114], ["Cl", "8j", 0.0813, 0.2514, 0.7395]], "relaxed_in": "r²SCAN+U+rVV10 (U = 2.5 eV on Fe)", "before_relaxation": {"source": "a calculated one from the Alexandria database", "space_group": "C2/m", "cell": {"a": 10.864, "b": 7.501, "c": 11.073, "beta": 94.9}, "sites": [["Cs", "2a", 0, 0, 0], ["Tl", "2c", 0, 0, 0.5], ["Fe", "4i", 0.4204, 0, 0.7354], ["Cl", "4i", 0.299, 0, 0.566], ["Cl", "4i", 0.324, 0, 0.903], ["Cl", "8j", 0.0395, 0.2591, 0.7365]]}}, "values": {"formation_energy_eV_per_atom": -1.299, "energy_above_hull_meV_per_atom": 35, "band_gap_eV": 2.59, "gap_is_direct": false, "least_direct_gap_eV": 2.62, "density_g_per_cm3": 3.19, "volume_Å3_per_atom": 31.76, "magnetic_order": "antiferromagnetic", "kind_of_order_is_decided_in_this_method": true, "net_moment_μB_per_formula_unit": 0.0, "formation_energy_with_spin_orbit_eV_per_atom": -1.282, "band_gap_with_spin_orbit_eV": 2.57, "dimensions_of_bonding": 3, "is_polar": false, "nearest_neighbours_Å": {"Fe–Cl": 2.2, "Tl–Cl": 3.21, "Cs–Cl": 3.47}, "neighbours": {"Cs": "10 Cl (4 at 3.47, 2 at 3.58 and 4 at 3.99 Å)", "Tl": "6 Cl (4 at 3.21 and 2 at 3.26 Å)", "Fe": "4 Cl (1 at 2.20 and 3 at 2.21 Å) [FeCl₄ tetrahedron, angles 107 to 118°]", "Cl1": "1 Fe at 2.20 Å and 1 Tl at 3.26 Å (Fe–Cl–Tl 131°)", "Cl2": "1 Fe at 2.21 Å and 3 Cs (1 at 3.58 and 2 at 3.99 Å)", "Cl3": "1 Fe at 2.21 Å, 1 Tl at 3.21 Å and 1 Cs at 3.47 Å"}, "lowest_mixture_of_other_formulas": [{"formula": "TlFeCl4", "space_group": "Pnna", "share_of_atoms": 0.5, "formation_energy_eV_per_atom": -1.114, "structure_is_by_analogy": true}, {"formula": "Cs3Fe2Cl9", "space_group": "P6_3/mmc", "share_of_atoms": 0.389, "formation_energy_eV_per_atom": -1.696, "structure_is_from": "the Materials Project"}, {"formula": "FeCl3", "space_group": "R-3", "share_of_atoms": 0.111, "formation_energy_eV_per_atom": -1.054, "structure_is_from": "the Materials Project"}], "energy_above_that_mixture_meV_per_atom": 35}, "notes_on_the_results": {"notes": ["DFT reaches this structure both by itself and after a learned potential has taken the relaxation's first steps. No distortion of lower symmetry was looked for, except any that an order of spins or orbitals brings, so the crystal may be unstable against one.", "The crystal's relaxation moved far from the starting structure.", "Through its 6 Cl, Tl shares corners with 6 Fe. Through its 4 Cl, Fe shares corners with 3 Tl. That count leaves out Cs.", "Occupations of the d shells' natural orbitals, out of 1 for each spin, with U = 2.5 eV on Fe: Fe, majority 1.00 × 4, 0.99 and minority 0.25 × 2, 0.23, 0.13, 0.12."]}, "run_times": {"relaxation_and_ground_state": ["The learned potential PET-OMat, first guess at the structure, which DFT may not use (12 atoms): 10 s on 4 vCPUs (AMD EPYC).", "Our DFT code, r²SCAN+U+rVV10 single point, 11 runs: from 12 s (12 atoms, 18 k-points, light settings) to 35 s (24 atoms, 8 k-points, spin-polarised, light settings) on 4 vCPUs (Intel Xeon), summing to 4.0 min.", "Our DFT code, r²SCAN+U+rVV10 single point, 15 runs (spin-polarised, light settings): from 5 s (24 atoms, 8 k-points) to 17 s (24 atoms, 24 k-points) on 16 vCPUs, summing to 2.3 min.", "Our DFT code, r²SCAN+U+rVV10 relaxation, 7 runs (spin-polarised): from 8 s (12 atoms, 18 k-points, 2 steps) to 62 s (24 atoms, 64 k-points, 2 steps) on 16 vCPUs (Intel Xeon), summing to 2.6 min.", "Our DFT code, r²SCAN+U+rVV10 single point with band energies, 3 runs (24 atoms, spin-polarised): from 30 s (64 k-points, bands at 37 k-points) to 38 s (64 k-points, bands at 63 k-points) on 16 vCPUs, summing to 1.8 min.", "Our DFT code, r²SCAN+U+rVV10+SOC single point with band energies (24 atoms, 12 k-points, bands at 10 k-points): 59 s on 16 vCPUs (Intel Xeon).", "Together these used 2.3 vCPU-hours."]}}